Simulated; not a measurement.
{"formula": "K4P2O6·4H2O", "space_group": "Cc", "property": "phonon spectrum", "method": {"name": "harmonic phonons by finite displacements in r²SCAN", "program": "The DFT code for the forces and phonopy 4.13 for the interpolation, with our own scripts for the force constants and sums", "known_error": "In our tests of r²SCAN on insulators without moments, the highest optical frequency at Γ, without any longitudinal shift, was typically 1.3% from the measured one (91 crystals) and the entropy at 298 K 1.2% (62), with nine in ten within about 6 and 4%, but one soft polar mode was 30% too low."}, "notes": ["The force constants are from frozen waves at 6 distinct wavevectors, on a superlattice that is at least 14 Å across.", "The LO–TO splitting is from Born charges and ε∞ found by perturbation theory with r²SCAN.", "The optical frequencies at Γ are without the shift of the longitudinal modes.", "The sums over the modes are given whether or not the crystal survives to each temperature, and leave out anharmonicity and thermal expansion.", "An instability between the calculated wavevectors could be missed, as could a weak one to a uniform strain.", "The Debye temperature is that of a Debye spectrum with the same mean frequency, and can lie far from the usual one, which rests on the sound waves.", "The dispersion's lines are in the reciprocal axes of the conventional cell, and run from Γ up to the wave that doubles the primitive cell. A point with * is interpolated, which is least sure for the lowest branches, and can make a real mode imaginary. At ζ = 0 the longitudinal modes have their shift for that direction. Only the lowest and the highest modes are listed, and … stands for the rest.", "Wavevectors q are in the reciprocal axes of the conventional cell. After ≡ comes the shortest equivalent one.", "The remaining notes are on the crystal's structure and ground state.", "The gap in r²SCAN is typically 20 to 30% too narrow, by our tests."], "values": {"has_imaginary_modes": false, "highest_frequency_cm-1": 3436, "optical_frequencies_at_gamma_cm-1": [45, 60, 64, 69, 70, 78, 81, 84, 87, 87, 94, 94, 95, 100, 101, 105, 106, 109, 111, 114, 116, 119, 121, 125, 128, 129, 134, 134, 134, 139, 140, 143, 145, 149, 155, 155, 158, 158, 169, 171, 172, 177, 177, 181, 186, 187, 197, 201, 202, 215, 217, 219, 223, 233, 235, 235, 238, 257, 258, 266, 267, 303, 307, 309, 310, 322, 322, 330, 331, 464, 466, 466, 469, 492, 493, 503, 506, 518, 520, 651, 654, 657, 664, 712, 718, 732, 736, 754, 760, 769, 777, 786, 786, 812, 814, 837, 837, 838, 845, 876, 876, 893, 894, 913, 916, 963, 963, 992, 992, 1030, 1030, 1039, 1044, 1093, 1100, 1110, 1149, 1663, 1663, 1692, 1694, 1708, 1709, 1761, 1762, 3121, 3127, 3218, 3228, 3259, 3260, 3280, 3282, 3287, 3289, 3359, 3359, 3372, 3372, 3414, 3430], "highest_longitudinal_frequency_at_gamma_cm-1": 3436, "frequencies_at_zone_boundary_cm-1": {"q = (0, 0, 1/2)": [29, 29, 44, 44, 60, 60, 67, 67, 75, 75, 85, 85, 88, 88, 96, 96, 100, 100, 106, 106, 112, 112, 114, 114, 121, 121, 127, 127, 130, 130, 137, 137, 139, 139, 144, 144, 152, 152, 157, 157, 167, 167, 175, 175, 180, 180, 185, 185, 197, 197, 203, 203, 216, 216, 222, 222, 233, 233, 239, 239, 259, 259, 267, 267, 305, 305, 310, 310, 322, 322, 331, 331, 466, 466, 470, 470, 493, 493, 505, 505, 519, 519, 653, 653, 664, 664, 715, 715, 734, 734, 757, 757, 776, 776, 786, 786, 813, 813, 837, 837, 842, 842, 876, 876, 894, 894, 914, 914, 963, 963, 992, 992, 1032, 1032, 1042, 1042, 1098, 1098, 1149, 1149, 1663, 1663, 1695, 1695, 1709, 1709, 1762, 1762, 3127, 3127, 3228, 3228, 3260, 3260, 3281, 3281, 3289, 3289, 3360, 3360, 3372, 3372, 3432, 3432], "q = (1/2, 1/2, 1/2)": [44, 51, 58, 58, 64, 67, 71, 72, 78, 81, 81, 82, 85, 87, 92, 95, 96, 100, 101, 105, 107, 109, 114, 116, 119, 120, 125, 127, 130, 133, 135, 138, 140, 143, 145, 146, 151, 152, 154, 156, 160, 162, 169, 174, 177, 180, 181, 185, 190, 193, 210, 212, 213, 215, 220, 229, 232, 236, 242, 246, 249, 252, 267, 269, 286, 301, 307, 311, 323, 325, 337, 350, 461, 464, 469, 471, 493, 496, 503, 505, 518, 541, 648, 654, 659, 667, 709, 711, 734, 742, 758, 758, 770, 776, 789, 794, 812, 817, 833, 836, 838, 843, 875, 878, 896, 900, 913, 921, 955, 966, 994, 997, 1033, 1036, 1045, 1061, 1099, 1110, 1121, 1132, 1663, 1664, 1692, 1694, 1708, 1710, 1761, 1762, 3123, 3126, 3221, 3230, 3263, 3266, 3279, 3284, 3294, 3303, 3356, 3364, 3378, 3382, 3420, 3429], "q = (1/2, 1/2, 0)": [45, 48, 56, 60, 62, 67, 70, 72, 76, 80, 83, 87, 89, 90, 92, 93, 95, 97, 101, 103, 107, 111, 111, 114, 117, 119, 123, 125, 130, 133, 136, 138, 141, 143, 145, 147, 151, 154, 155, 157, 160, 162, 169, 175, 179, 179, 181, 186, 188, 196, 210, 212, 214, 215, 219, 227, 232, 234, 242, 245, 249, 250, 265, 271, 286, 301, 307, 311, 323, 325, 337, 350, 461, 464, 469, 471, 493, 496, 503, 505, 518, 542, 647, 654, 660, 666, 709, 711, 734, 743, 755, 760, 772, 776, 791, 793, 812, 817, 832, 835, 840, 841, 875, 878, 895, 902, 913, 921, 955, 966, 996, 996, 1032, 1035, 1047, 1065, 1100, 1104, 1115, 1136, 1663, 1664, 1692, 1694, 1708, 1710, 1761, 1762, 3122, 3126, 3222, 3228, 3264, 3265, 3280, 3284, 3292, 3305, 3356, 3365, 3376, 3387, 3418, 3428], "q = (1, 0, 1/2) ≡ (0, 1, 1/2)": [47, 47, 58, 58, 65, 65, 72, 72, 78, 78, 84, 84, 88, 88, 91, 91, 95, 95, 100, 100, 104, 104, 111, 111, 121, 121, 126, 126, 128, 128, 136, 136, 140, 140, 144, 144, 149, 149, 157, 157, 161, 161, 172, 172, 176, 176, 184, 184, 195, 195, 208, 208, 214, 214, 230, 230, 235, 235, 242, 242, 251, 251, 266, 266, 284, 284, 306, 306, 330, 330, 356, 356, 461, 461, 466, 466, 496, 496, 506, 506, 538, 538, 649, 649, 663, 663, 714, 714, 738, 738, 755, 755, 775, 775, 788, 788, 818, 818, 832, 832, 840, 840, 876, 876, 904, 904, 922, 922, 956, 956, 1002, 1002, 1036, 1036, 1050, 1050, 1104, 1104, 1123, 1123, 1664, 1664, 1693, 1693, 1708, 1708, 1761, 1761, 3126, 3126, 3226, 3226, 3260, 3260, 3280, 3280, 3295, 3295, 3355, 3355, 3390, 3390, 3426, 3426], "q = (1, 0, 0) ≡ (0, 1, 0)": [47, 52, 58, 59, 66, 68, 68, 72, 72, 77, 80, 85, 88, 91, 93, 94, 96, 97, 98, 99, 103, 106, 107, 110, 115, 118, 123, 124, 130, 131, 136, 138, 138, 141, 143, 146, 151, 151, 155, 158, 159, 163, 170, 172, 176, 178, 185, 188, 192, 198, 206, 208, 214, 218, 227, 229, 233, 237, 240, 242, 250, 252, 264, 268, 282, 286, 305, 307, 328, 333, 355, 357, 460, 462, 466, 467, 495, 496, 505, 507, 533, 544, 646, 651, 662, 664, 714, 714, 737, 738, 755, 758, 773, 775, 788, 789, 817, 818, 831, 833, 838, 842, 875, 876, 898, 909, 921, 922, 956, 956, 1002, 1005, 1036, 1037, 1042, 1057, 1102, 1103, 1113, 1130, 1663, 1664, 1693, 1694, 1708, 1708, 1761, 1762, 3125, 3127, 3223, 3229, 3259, 3261, 3281, 3281, 3294, 3295, 3355, 3355, 3387, 3395, 3422, 3427]}, "dispersion_cm-1": {"(ζ, 0, 0)": {"ζ = 0": [0, 0, 0, 45, 60, 64, 69, 71, 78, 83, 85, 87, 89, 94, 94, 100, 100, "…", 3368, 3372, 3373, 3418, 3430], "ζ = 1/2*": [43, 46, 56, 61, 65, 67, 71, 74, 77, 78, 82, 86, 88, 88, 93, "…", 3362, 3378, 3384, 3418, 3427], "ζ = 1": [47, 52, 58, 59, 66, 68, 68, 72, 72, 77, 80, 85, 88, 91, 93, "…", 3355, 3387, 3395, 3422, 3427]}, "(0, ζ, 0)": {"ζ = 0": [0, 0, 0, 46, 60, 64, 69, 70, 78, 81, 84, 87, 87, 94, 95, 95, 100, "…", 3363, 3372, 3403, 3414, 3431], "ζ = 1/2*": [29, 41, 54, 55, 58, 64, 67, 71, 73, 78, 82, 84, 88, 90, 92, "…", 3361, 3378, 3401, 3420, 3429], "ζ = 1": [47, 52, 58, 59, 66, 68, 68, 72, 72, 77, 80, 85, 88, 91, 93, "…", 3355, 3387, 3395, 3422, 3427]}, "(0, 0, ζ)": {"ζ = 0": [0, 0, 0, 45, 60, 65, 69, 71, 78, 83, 85, 87, 88, 94, 95, 95, 101, "…", 3362, 3372, 3372, 3430, 3433], "ζ = 1/4*": [15, 22, 34, 40, 61, 63, 65, 68, 79, 80, 86, 86, 88, 92, 94, "…", 3361, 3372, 3372, 3431, 3432], "ζ = 1/2": [29, 29, 43, 43, 60, 60, 67, 67, 75, 75, 85, 85, 88, 88, 96, 96, 100, 100, 106, 106, 112, 112, 114, 114, 121, 121, 127, 127, 130, 130, "…", 3281, 3281, 3289, 3289, 3360, 3360, 3372, 3372, 3432, 3432]}}, "density_of_states": {"bin_width_cm-1": 200, "percent_of_modes": [35, 15, 7, 10, 11, 6, 0, 0, 6, 0, 0, 0, 0, 0, 0, 1, 8, 1]}, "mean_frequency_cm-1": 807, "mean_frequency_by_element_cm-1": {"K": 119, "H": 1701, "P": 590, "O": 410}, "debye_temperature_of_the_mean_frequency_K": 1548, "widest_gap_cm-1": 1358, "branch_groups": [{"branches": 64, "range_cm-1": [0, 272], "kinetic_energy_percent": {"O": 55, "K": 37}}, {"branches": 4, "range_cm-1": [282, 312], "kinetic_energy_percent": {"O": 83, "P": 11}}, {"branches": 4, "range_cm-1": [321, 357], "kinetic_energy_percent": {"O": 85, "P": 12}}, {"branches": 4, "range_cm-1": [460, 473], "kinetic_energy_percent": {"O": 83, "P": 14}}, {"branches": 2, "range_cm-1": [492, 496], "kinetic_energy_percent": {"O": 75, "P": 22}}, {"branches": 2, "range_cm-1": [503, 507], "kinetic_energy_percent": {"O": 73, "P": 26}}, {"branches": 2, "range_cm-1": [518, 551], "kinetic_energy_percent": {"O": 50, "P": 47}}, {"branches": 4, "range_cm-1": [646, 667], "kinetic_energy_percent": {"H": 51, "P": 26, "O": 23}}, {"branches": 2, "range_cm-1": [709, 720], "kinetic_energy_percent": {"H": 94}}, {"branches": 2, "range_cm-1": [732, 743], "kinetic_energy_percent": {"H": 94}}, {"branches": 2, "range_cm-1": [753, 760], "kinetic_energy_percent": {"H": 95}}, {"branches": 2, "range_cm-1": [769, 779], "kinetic_energy_percent": {"H": 94}}, {"branches": 2, "range_cm-1": [786, 797], "kinetic_energy_percent": {"H": 96}}, {"branches": 2, "range_cm-1": [812, 818], "kinetic_energy_percent": {"H": 93}}, {"branches": 4, "range_cm-1": [831, 846], "kinetic_energy_percent": {"H": 94}}, {"branches": 2, "range_cm-1": [875, 879], "kinetic_energy_percent": {"H": 92}}, {"branches": 4, "range_cm-1": [893, 922], "kinetic_energy_percent": {"H": 54, "O": 41}}, {"branches": 2, "range_cm-1": [955, 979], "kinetic_energy_percent": {"H": 81, "O": 13}}, {"branches": 2, "range_cm-1": [991, 1005], "kinetic_energy_percent": {"O": 60, "P": 26, "H": 14}}, {"branches": 4, "range_cm-1": [1030, 1068], "kinetic_energy_percent": {"O": 60, "P": 37}}, {"branches": 4, "range_cm-1": [1093, 1151], "kinetic_energy_percent": {"O": 56, "P": 43}}, {"branches": 2, "range_cm-1": [1663, 1664], "kinetic_energy_percent": {"H": 94}}, {"branches": 2, "range_cm-1": [1692, 1696], "kinetic_energy_percent": {"H": 94}}, {"branches": 2, "range_cm-1": [1707, 1710], "kinetic_energy_percent": {"H": 95}}, {"branches": 2, "range_cm-1": [1761, 1763], "kinetic_energy_percent": {"H": 95}}, {"branches": 2, "range_cm-1": [3121, 3132], "kinetic_energy_percent": {"H": 93}}, {"branches": 2, "range_cm-1": [3218, 3235], "kinetic_energy_percent": {"H": 93}}, {"branches": 2, "range_cm-1": [3259, 3267], "kinetic_energy_percent": {"H": 95}}, {"branches": 4, "range_cm-1": [3278, 3317], "kinetic_energy_percent": {"H": 94}}, {"branches": 4, "range_cm-1": [3354, 3403], "kinetic_energy_percent": {"H": 94}}, {"branches": 2, "range_cm-1": [3414, 3436], "kinetic_energy_percent": {"H": 93}}], "zero_point_energy_meV_per_atom": 150.0, "vibrational_free_energy_meV_per_atom": {"50 K": 150, "100 K": 148, "200 K": 137, "298 K": 121, "600 K": 43, "1000 K": -105}, "vibrational_entropy_J_per_K_mol_atoms": {"50 K": 2.0, "100 K": 6.1, "200 K": 13.2, "298 K": 18.6, "600 K": 30.4, "1000 K": 40.7}, "isochoric_heat_capacity_J_per_K_mol_atoms": {"50 K": 3.9, "100 K": 8.1, "200 K": 12.2, "298 K": 14.7, "600 K": 18.9, "1000 K": 21.2}, "isochoric_specific_heat_at_298_K_J_per_g_K": 0.915, "mean_on_site_force_constant_N_per_m": {"K": 39, "H": 248, "P": 902, "O": 384}, "rms_displacement_along_one_axis_at_298_K_Å": {"K": 0.152, "H": 0.184, "P": 0.11, "O": 0.152}, "rms_displacement_along_one_axis_at_0_K_Å": {"K": 0.065, "H": 0.134, "P": 0.048, "O": 0.074}, "rms_displacement_by_axis_at_298_K_Å": {"K": {"a": 0.156, "b": 0.144, "c": 0.155}, "H": {"a": 0.183, "b": 0.185, "c": 0.185}, "P": {"a": 0.113, "b": 0.108, "c": 0.11}, "O": {"a": 0.151, "b": 0.152, "c": 0.153}}}, "structure": {"cell": {"a": 8.094, "b": 12.28, "c": 11.721, "beta": 92.13}, "sites": [["K", "4a", 0, 0.0326, 0], ["K", "4a", 0.0088, 0.3752, 0.0642], ["K", "4a", 0.2375, 0.387, 0.7418], ["K", "4a", 0.3688, 0.1938, 0.0368], ["H", "4a", 0.0543, 0.4633, 0.4099], ["H", "4a", 0.1242, 0.1734, 0.8315], ["H", "4a", 0.1442, 0.1961, 0.5091], ["H", "4a", 0.1813, 0.1608, 0.6365], ["H", "4a", 0.196, 0.3801, 0.3917], ["H", "4a", 0.3045, 0.3535, 0.219], ["H", "4a", 0.4577, 0.4213, 0.1933], ["H", "4a", 0.4697, 0.2583, 0.3596], ["P", "4a", 0.1419, 0.1703, 0.2897], ["P", "4a", 0.2857, 0.0194, 0.2854], ["O", "4a", 0.0162, 0.1592, 0.3838], ["O", "4a", 0.0637, 0.182, 0.1699], ["O", "4a", 0.0874, 0.2316, 0.8831], ["O", "4a", 0.1593, 0.0676, 0.7408], ["O", "4a", 0.1729, 0.4507, 0.4276], ["O", "4a", 0.1922, 0.2215, 0.5824], ["O", "4a", 0.2651, 0.2638, 0.3185], ["O", "4a", 0.3444, 0.0089, 0.9079], ["O", "4a", 0.3446, 0.4072, 0.1628], ["O", "4a", 0.4248, 0.0369, 0.2037]], "relaxed_in": "r²SCAN", "starting_structure": "a measured one from the Crystallography Open Database"}, "ground_state": {"method": "r²SCAN", "program": "dft", "energy_above_hull_meV_per_atom": 37, "magnetic_order": "none"}, "notes_on_the_results": {"notes": ["The zone's boundary is listed only where a wave doubles the cell. The softest mode there has 44% of its kinetic energy on O, 38% on K and 16% on P, and moves the atoms mostly along a."]}, "run_times": {"this_property": ["r²SCAN single point, 649 runs: from 9 s (48 atoms, 24 k-points) to 68 s (96 atoms, 12 k-points) on 16 vCPUs, summing to 6.1 h.", "r²SCAN DFPT permittivity and Born charges with their ground state (48 atoms, 18 k-points, further k-points of its own for the field's response): 67 s on 16 vCPUs (Intel Xeon).", "phonopy, phonon spectrum and thermal properties from given force constants (48 atoms): 38 s on 4 vCPUs (Intel Xeon).", "phonopy, phonon density of states from given force constants (48 atoms): 4 s on 4 vCPUs (Intel Xeon).", "phonopy, phonon dispersion from given force constants (48 atoms): 3 s on 4 vCPUs (Intel Xeon).", "Together these used 97 vCPU-hours."]}}